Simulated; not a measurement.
{"formula": "Ti2Cu2In", "space_group": "P4/mbm", "property": "magnetic ground state among collinear orders", "method": {"name": "r²SCAN", "program": "dft", "known_error": "On metals with no moment on V to Ni or in an f shell in our tests, it told rightly whether a magnet has a net moment or is an antiferromagnet in 4 of 7, gave moments to 7 of 18 that have no magnetic order, and made weak magnets' moments several times too large. Its competing phases and elements may have used any of our builds. Put on one zero, their energies agreed within 0.13 meV per atom in nine of ten, but about one magnetic run in fifty ended in another state."}, "notes": ["The moments are spins alone, and a site's is that within a sphere whose radius is about 0.4 of its atom's shortest bond.", "r²SCAN can give a metal moments that are too large, or that the real one lacks, and can choose the wrong order."], "caution": "Some of these results are doubtful; see the notes after them.", "values": {"magnetic_order": "antiferromagnetic", "kind_of_order_is_decided_in_this_method": true, "net_moment_μB_per_formula_unit": 0.0, "site_moments_μB": {"Ti": [0.47, -0.47, 0.44, -0.44], "Cu": [0.08, -0.08, 0.01, -0.01]}, "list_of_orders": [{"order": "the ground state's order (spins opposed in none of the Ti–Ti pairs at 3.32 Å, half at 3.69 Å and all at 5.22 Å)", "energy_meV_per_magnetic_atom": -5.5}, {"order": "spins opposed in none of the Ti–Ti pairs at 3.32 Å, all at 3.69 Å and none at 5.22 Å", "energy_meV_per_magnetic_atom": -1.9}, {"order": "spins opposed in half of the Ti–Ti pairs at 3.32 Å, half at 3.69 Å and half at 5.22 Å", "energy_meV_per_magnetic_atom": 0.0}, {"order": "parallel spins", "energy_meV_per_magnetic_atom": 0}]}, "structure": {"cell": {"a": 7.007, "c": 3.175}, "sites": [["Ti", "4g", 0.1665, 0.6665, 0], ["Cu", "4h", 0.3751, 0.8751, 0.5], ["In", "2b", 0, 0, 0.5]], "relaxed_in": "r²SCAN", "starting_structure": "a calculated one from the Alexandria database"}, "ground_state": {"method": "r²SCAN", "program": "dft", "energy_above_hull_meV_per_atom": 34}, "notes_on_the_results": {"notes": ["By their coarse meshes of k-points, the list's energies can be several meV off.", "The crystal lies 34 meV per atom above another structure of this formula, one built by analogy with a form of Zr₂Cu₂In, in space group P4_2/mnm.", "Spins are parallel out to 3.30 Å, and opposed in half of the Ti–Ti pairs at 3.69 Å and in none at 4.58 Å. The spins form alternating (110) layers, 1.7 Å apart.", "This is the lowest state found from 13 collinear starts. The list's distances and energies, per Ti, are from rougher runs with fewer k-points, on the structure relaxed from parallel spins. With the two compared states relaxed and with the full k-points, this state lies 7.1 meV per Ti below parallel spins. The list leaves out further states, from +1.0 up."]}}